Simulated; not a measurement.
{"formula": "Cu3VS4", "space_group": "P-43m", "property": "point defect", "of": {"defect": "Ce on Cu's site"}, "method": {"name": "r²SCAN supercell at one k-point, searched from several starting structures in PBEsol, corrected for its size, and set against HSE06's band edges", "program": "VASP 6.6.1, with our DFT code for the band edges and the permittivity, and pydefect 0.10.1 for the correction", "known_error": "Levels of a 4f shell weren't checked against measurement, but in r²SCAN Eu's lay 1.1 and 2.9 eV nearer the valence band, in two crystals, than an empirical model of spectra puts them; formation energies were 0.5 eV off for Schottky and Frenkel pairs, nearly all in halides, and a like calculation of neutral oxygen vacancies was 0.8 eV off."}, "notes": ["Only the nearest neighbours are listed, so longer bonds may be left out.", "The remaining notes are on the crystal's structure and ground state.", "r²SCAN puts Cu's and Ag's filled d levels too high, so such a compound's gap is typically 0.6 to 1.1 eV too narrow, and can close."], "caution": "Some of these results are doubtful; see the notes after them.", "values": {"stable_charges": null, "transition_levels": null, "formation_energy_with_fermi_level_at_valence_band_top_eV": null, "formation_energy_with_fermi_level_in_mid_gap_eV": null}, "structure": {"cell": {"a": 5.375}, "sites": [["Cu", "3c", 0, 0.5, 0.5], ["V", "1b", 0.5, 0.5, 0.5], ["S", "4e", 0.2632, 0.2632, 0.2632]], "relaxed_in": "r²SCAN", "starting_structure": "a measured one from the Crystallography Open Database"}, "ground_state": {"method": "r²SCAN", "program": "our DFT code", "energy_above_hull_meV_per_atom": 0, "magnetic_order": "none"}, "notes_on_the_results": {"notes": ["Charges from +3 to −1 were calculated, in a supercell of 64 atoms whose images lie 10.8 Å apart. There, at one mean-value k-point, away from Γ, VASP relaxed 21 defect structures with PBEsol, and then, with r²SCAN, the best at each charge that the defect held. A relaxation stops, often at its first step in the second functional, once it is predicted to gain under 4 meV more in the first or 8 meV in the second, and that gain is counted. One that runs out of steps may have up to 50 meV left. The size correction (after Kumagai and Oba) uses a static permittivity of 7.2.", "The band edges are HSE06's, by our DFT code, 2.0 eV apart. Aligned by the mean electrostatic potential, HSE06's valence-band top lies 0.58 eV below r²SCAN's, and its conduction-band bottom 0.26 eV above r²SCAN's, whose gap is 1.20 eV with the supercell's settings. Unless it is said below, a deep level stays put while those edges move, so its depth changes by that edge's shift.", "The defect's levels aren't settled, since at a charge of +3 a run didn't finish or didn't settle.", "The study goes on without counting those runs of the defect, so none of the numbers below is settled. As the Fermi level rises through the gap, the defect's charge goes from +2 to +1, then 0. (+2/+1) lies 1.05 eV above the valence-band top and 0.98 eV below the conduction-band bottom. (+1/0) lies 1.25 eV above the valence-band top and 0.79 eV below the conduction-band bottom. At a charge of 0 the electron has a wide orbital made of the band's own states, so that electron's energy is counted from the conduction-band bottom, and moves with it from r²SCAN to HSE06.", "At a charge of +2, with one unpaired electron and 82% of the atoms' spin on one Ce, it has 5 S at 2.62 to 2.93 Å and 1 V at 3.14 Å, where Cu had 4 S at 2.29 Å and 2 V at 2.69 Å (of which 1 V is now 3.61 Å away and 1 S is now 3.50 Å away), and lies 1.9 Å off the site, and one S atom has moved 1.0 Å away from the defect's site. At a charge of +1, it has 5 S at 2.68 to 3.03 Å, 1 V at 2.89 Å and 2 Cu at 3.13 Å, where Cu had 4 S at 2.29 Å and 2 V at 2.69 Å (of which 1 V is now 3.59 Å away and 1 S is now 3.31 Å away), and lies 1.7 Å off the site, and one S atom has moved 0.9 Å away from the defect's site. At a charge of 0, with one unpaired electron and 77% of the atoms' spin on one Ce and three V, it has 6 S at 2.65 to 3.17 Å, 1 V at 2.99 Å and 1 Cu at 3.24 Å, where Cu had 4 S at 2.29 Å and 2 V at 2.69 Å (of which 1 V is now 3.45 Å away), and lies 1.6 Å off the site, and one S atom has moved 1.0 Å away from the defect's site.", "Formation energy, not settled: 3.12 eV with the Fermi level in mid-gap (1.08 eV at the valence-band top and 3.38 eV at the conduction-band bottom), under the conditions of growth that favour the defect most, with chemical potentials, counted from the elements at 0 K, of −4.55 eV for Ce and 0.00 eV for Cu, in equilibrium with elemental Cu, solid V₃S₄ from the Materials Project and solid CeCuS₂ from Alexandria.", "At a charge of +1 the defect can capture a hole from the valence-band top, which frees 1.05 eV. Its luminescence isn't settled, since its levels aren't, so these numbers are only for information. The atoms then move, by 3.3 amu^½ Å in mass-weighted distance, and give 0.25 eV to phonons, so the emission peaks at 0.80 eV. Of that relaxation, 0.02 eV is the correction for the cell's size, mostly for the ions' polarisation beyond it. The motion and its forces are only those within the cell. By the forces that set off that motion, the phonons' mean energy is 27 meV, and so the Huang–Rhys factor is 9.2. That makes the band 0.20 eV wide at half its height in the cold, and 0.28 eV at 300 K. The two states' parabolas cross 0.64 eV up, which is the classical barrier to capture without light. Any error in HSE06's gap passes into these energies.", "At a charge of +3 at least one starting structure didn't settle, or rearranged the whole cell, and is left out. Where Ce has a partly filled d or f shell, its levels are less sure, since r²SCAN misplaces such a shell. Spin–orbit coupling is left out, though it is strong in the f shell of Ce. Not every starting structure settled in the search for a distortion that traps an electron at a charge of +1, so a lower state at a charge of 0 may have been missed."]}, "run_times": {"this_property": ["Our DFT code, r²SCAN single point (8 atoms, 54 k-points): 7 s on 4 vCPUs (AMD EPYC).", "Our DFT code, HSE06 single point with band energies (8 atoms, 5×5×5 k-mesh, bands at 4 k-points): 64 s on 16 vCPUs (AMD EPYC).", "Our DFT code, r²SCAN single point with band energies (8 atoms, 128 k-points, bands at 4 k-points): 7 s on 4 vCPUs (AMD EPYC).", "Our DFT code, r²SCAN DFPT Γ-point phonons, permittivity and Born charges with their ground state (8 atoms, 5×5×5 k-mesh, further k-points of its own for the field's response): 19 s on 16 vCPUs (AMD EPYC).", "pydefect, finite-size charge corrections, 22 runs: 2 to 4 s each on 4 vCPUs, summing to 55 s.", "Its runs, timed or not, include those on the perfect crystal, and any on an element, but not those behind its hull of competing phases."]}}